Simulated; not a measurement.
{"formula": "Tl3NpS3", "space_group": "P2_1/m", "property": "electric field gradients and quadrupole couplings", "method": {"name": "r²SCAN+rVV10", "program": "dft", "known_error": "In our tests on 74 crystals, none a known magnet or with a U, 83 quadrupole couplings lay typically 10% from the measured ones, but small ones can be far off, and in four salts with nearly degenerate d orbitals Fe's Mössbauer splittings were mostly 1.6 to 3 times too large."}, "notes": ["The gradients are for atoms at rest. Vzz is the tensor's principal value of largest size. A coupling is the size of eQVzz/h, for the isotope's tabulated quadrupole moment Q (Stone, IAEA, INDC(NDS)-0833, 2021). A site's number counts its element's sites in the structure's order.", "Spin–orbit coupling is left out, which can move the gradients at and beside Tl and Np. In our tests it moved some heavy elements' by next to nothing, and Bi's in Bi₂Se₃ by over half.", "We haven't compared a gradient at Tl1, Tl2 and Tl3 with measurement, so the known error doesn't cover it.", "The gradients are those of the magnetic state, whose order, uneven filling of the orbitals or slight distortion can give a site a gradient or an asymmetry that the structure's symmetry forbids. Where it makes a site's atoms differ, the largest is given. An NQR line leaves out the hyperfine field of that order, which would split it.", "The remaining notes are on the crystal's structure and ground state.", "A partly filled 5f shell has several states in r²SCAN, and a calculation can end in one that is up to 0.1 eV per atom above the lowest, with another gap and another ranking of the magnetic orders.", "The ground state's moments on neptunium are the spins alone, without the orbital moments that spin–orbit coupling brings. The real moments on neptunium, and their order, may be quite different, or they may vanish.", "r²SCAN puts the filled 5f levels of neptunium too high and the empty ones too low, which can close a gap.", "r²SCAN+rVV10 can give a metal moments that are too large, or that the real one lacks, and can choose the wrong order."], "caution": "Some of these results are doubtful; see the notes after them.", "structure": {"cell": {"a": 8.48, "b": 4.108, "c": 11.733, "beta": 95.79}, "sites": [["Tl", "2e", 0.1106, 0.25, 0.3507], ["Tl", "2e", 0.1692, 0.25, 0.8608], ["Tl", "2e", 0.6669, 0.25, 0.8843], ["Np", "2e", 0.6162, 0.25, 0.3801], ["S", "2e", 0.1634, 0.25, 0.6058], ["S", "2e", 0.606, 0.25, 0.618], ["S", "2e", 0.5844, 0.25, 0.1443]], "relaxed_in": "r²SCAN+rVV10", "starting_structure": "a calculated one from the Alexandria database"}, "values": {"sites": {"Tl1": {"Vzz_1e21_V_per_m2": -5.1, "asymmetry": 0.94}, "Tl2": {"Vzz_1e21_V_per_m2": -8.1, "asymmetry": 0.7}, "Tl3": {"Vzz_1e21_V_per_m2": 6.33, "asymmetry": 0.97}, "Np": {"Vzz_1e21_V_per_m2": null}, "S1": {"Vzz_1e21_V_per_m2": 5.49, "asymmetry": 0.13, "Vzz_axis": "along c (towards a neighbouring Tl)", "isotope": "33S", "quadrupole_coupling_size_MHz": 9.22, "highest_NQR_line_MHz": 4.62}, "S2": {"Vzz_1e21_V_per_m2": 1.09, "asymmetry": 0.0, "Vzz_axis": "at 58° to its shortest bond (to Np)", "isotope": "33S", "quadrupole_coupling_size_MHz": 1.82, "highest_NQR_line_MHz": 0.912}, "S3": {"Vzz_1e21_V_per_m2": -5.84, "asymmetry": 0.02, "Vzz_axis": "towards a neighbouring Np", "isotope": "33S", "quadrupole_coupling_size_MHz": 9.8, "highest_NQR_line_MHz": 4.9}}}, "ground_state": {"method": "r²SCAN+rVV10", "program": "dft", "energy_above_hull_meV_per_atom": 36, "magnetic_order": "antiferromagnetic", "kind_of_order_is_decided_in_this_method": false}, "notes_on_the_results": {"notes": ["In 10²¹ V/m², Vzz comes out as +5.15 (asymmetry 0.54) at Np. That isn't given as a value, since the f shell may be partly filled, and this calculation can't be relied on for which of its orbitals are filled.", "By Löwdin's projections, S1's p orbital along the axis of Vzz holds 1.46 electrons, and the two across it 1.56 each on average; S2's p orbital along the axis of Vzz holds 1.51 electrons, and the two across it 1.54 each on average; S3's p orbital along the axis of Vzz holds 1.60 electrons, and the two across it 1.49 each on average. These counts move charge from anions to cations, so they compare only between sites with like neighbours, and to about 0.03 electron. In our tests an imbalance of under 0.2 electron followed the gradient poorly.", "At Tl1, Tl2 and Tl3, a coarser mesh of k-points may change the gradient by up to a quarter, or by 0.04 × 10²¹ V/m² where it is small.", "Where the asymmetry is near 1, Vzz's sign and axis say little.", "The remaining notes are on the crystal's structure and ground state.", "The magnetic order is undecided, since the lowest states are too close to rank with confidence.", "The magnetic order is in doubt, since the runs that ranked the orders may have filled the orbitals differently.", "An earlier run with moments ended about 11 meV per atom below the ground state that is given, in a state of the electrons that the final runs didn't find again. So the crystal's energy is probably too high by about that, and the differences between its magnetic orders are in doubt.", "Spin–orbit coupling takes the ground state's density of states at the Fermi level from 0.15 to 0.21 per eV per atom."]}, "run_times": {"this_property": ["r²SCAN+rVV10 single point with electric field gradients, 2 runs (28 atoms, spin-polarised): 3.3 min (60 k-points) and 5.8 min (132 k-points) on 16 vCPUs (Intel Xeon).", "r²SCAN+rVV10 single point (28 atoms, 120 k-points, spin-polarised): 19 min on 16 vCPUs (Intel Xeon).", "Together these used 7.5 vCPU-hours."]}}